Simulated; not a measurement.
{"formula": "PtCu5Zn4", "space_group": "C2/m", "property": "relaxed structure and formation energy", "method": {"name": "r²SCAN", "program": "dft", "known_error": "On alloys and other crystals with few anions or none in our tests, it missed measured formation enthalpies by 0.05 eV per atom and volumes by 1.5% on average. Its competing phases and elements may have used any of our builds. Put on one zero, their energies agreed within 0.13 meV per atom in nine of ten, but about one magnetic run in fifty ended in another state."}, "notes": ["A learned potential took the relaxation's first steps, and DFT finished it. No distortion of lower symmetry was looked for, except any that an order of spins or orbitals brings, so the crystal may be unstable against one.", "The values with spin–orbit coupling rest on a further run, with no atom moved. All the others leave it out.", "The hull is built from a list of measured and predicted phases of these elements, in the same method. Most of those were relaxed by a learned potential and then loosely by DFT, which in a few left the potential's cell as it was.", "In our tests the cohesive energies of 22 transition metals missed by 0.4 eV per atom on average, and a compound carries its elements' errors in proportion.", "The states at the Fermi level are averaged over about 0.1 eV.", "A label such as Cu1 counts that element's sites, in the structure's order.", "The formation energy is relative to fcc Pt, fcc Cu and hcp Zn.", "Our list of phases has no other structure of this formula, so none was compared."], "structure": {"cell": {"a": 13.401, "b": 3.736, "c": 5.214, "beta": 103.94}, "sites": [["Pt", "2a", 0, 0, 0], ["Cu", "2c", 0, 0, 0.5], ["Cu", "4i", 0.2003, 0, 0.6006], ["Cu", "4i", 0.3959, 0, 0.2027], ["Zn", "4i", 0.2007, 0, 0.1008], ["Zn", "4i", 0.4018, 0, 0.6898]], "relaxed_in": "r²SCAN", "before_relaxation": {"source": "a calculated one from the Alexandria database", "space_group": "C2/m", "cell": {"a": 13.528, "b": 3.795, "c": 5.248, "beta": 100.74}, "sites": [["Pt", "2a", 0, 0, 0], ["Cu", "2c", 0, 0, 0.5], ["Cu", "4i", 0.2008, 0, 0.5994], ["Cu", "4i", 0.3947, 0, 0.2048], ["Zn", "4i", 0.1995, 0, 0.0997], ["Zn", "4i", 0.4041, 0, 0.6936]]}}, "values": {"formation_energy_eV_per_atom": -0.191, "energy_above_hull_meV_per_atom": 23, "cohesive_energy_eV_per_atom": 3.29, "band_gap_eV": 0.0, "states_at_fermi_level_per_eV_per_atom": 0.3, "unenhanced_sommerfeld_coefficient_mJ_per_K2_per_mol_of_atoms": 0.7, "density_g_per_cm3": 10.15, "volume_Å3_per_atom": 12.67, "magnetic_order": "none", "formation_energy_with_spin_orbit_eV_per_atom": -0.185, "band_gap_with_spin_orbit_eV": 0.0, "states_at_fermi_level_with_spin_orbit_per_eV_per_atom": 0.3, "dimensions_of_bonding": 3, "is_polar": false, "nearest_neighbours_Å": {"Cu–Zn": 2.52, "Cu–Cu": 2.61, "Pt–Cu": 2.61}, "neighbours": {"Pt": "6 Cu (2 at 2.61 and 4 at 2.69 Å) and 6 Zn at 2.61 Å [cuboctahedron]", "Cu1": "6 Cu at 2.61 Å, 2 Pt at 2.61 Å and 4 Zn at 2.61 Å [cuboctahedron]", "Cu2": "7 Zn (4 at 2.58, 2 at 2.61 and 1 at 2.63 Å) and 5 Cu (1 at 2.61, 2 at 2.62 and 2 at 2.65 Å) [cuboctahedron]", "Cu3": "6 Zn at 2.52 to 2.69 Å, 4 Cu (2 at 2.61 and 2 at 2.62 Å) and 2 Pt at 2.69 Å [cuboctahedron]", "Zn1": "7 Cu at 2.54 to 2.61 Å, 1 Pt at 2.61 Å and 4 Zn (2 at 2.65 and 2 at 2.70 Å) [cuboctahedron]", "Zn2": "8 Cu at 2.52 to 2.69 Å, 2 Pt at 2.61 Å and 2 Zn at 2.70 Å [cuboctahedron]"}, "shortest_distances_of_other_pairs_Å": {"Pt–Pt": 3.74}, "lowest_mixture_of_other_formulas": [{"formula": "Cu3Zn", "space_group": "Pm-3m", "share_of_atoms": 0.6, "formation_energy_eV_per_atom": -0.076, "structure_is_by_analogy": true}, {"formula": "PtZn3", "space_group": "I4/mmm", "share_of_atoms": 0.2, "formation_energy_eV_per_atom": -0.441, "structure_is_from": "the Materials Project"}, {"formula": "PtCuZn2", "space_group": "I4/mmm", "share_of_atoms": 0.2, "formation_energy_eV_per_atom": -0.401, "structure_is_from": "Alexandria"}], "energy_above_that_mixture_meV_per_atom": 23}, "notes_on_the_results": {"notes": ["No lower state came from starting with parallel spins."]}, "run_times": {"relaxation_and_ground_state": ["The learned potential PET-MAD, first guess at the structure, which DFT may not use (10 atoms): 13 s on 4 vCPUs (Intel Xeon).", "r²SCAN single point, 2 runs (10 atoms): 21 s (80 k-points, spin-polarised) and 26 s (280 k-points, light settings) on 4 vCPUs (Intel Xeon).", "r²SCAN single point, 3 runs (10 atoms): from 10 s (280 k-points, spin-polarised, light settings) to 16 s (768 k-points) on 16 vCPUs (Intel Xeon), summing to 36 s.", "r²SCAN relaxation, 2 runs (10 atoms): 25 s (336 k-points, 8 steps) and 41 s (768 k-points, 6 steps) on 16 vCPUs (Intel Xeon).", "r²SCAN single point with band energies (10 atoms, 405 k-points, bands at 432 k-points): 40 s on 16 vCPUs (Intel Xeon).", "r²SCAN single point with density of states (10 atoms, 196 k-points, 1,568-point k-mesh for the density of states): 17 s on 16 vCPUs (Intel Xeon).", "r²SCAN+SOC single point with density of states (10 atoms, 196 k-points, 1,568-point k-mesh for the density of states): 98 s on 16 vCPUs (Intel Xeon).", "Together these used 73 vCPU-minutes."]}}